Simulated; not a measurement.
{"formula": "RhF4", "space_group": "P2_1/c", "property": "one free layer's structure and bands, and the energy to peel it off the crystal", "method": {"name": "r²SCAN+rVV10, with HSE06 for the gap that is marked so", "program": "dft", "known_error": "Layers with moments or a Hubbard U are all but untested against measurement, and in our tests of r²SCAN+rVV10 on others its exfoliation energies lay within the wide scatter of measurements for three crystals and 35% under the one measurement for a fourth, the gaps of 11 monolayers were on average a fifth narrower than tunnelling spectra give on a substrate (which itself narrows them), and the ionisation energies of three dichalcogenides were within 0.15 eV of the usual values on a substrate, so that with the narrow gaps their affinities came out 0.4 to 0.6 eV too large, while wide-gap BN's ionisation energy was 1.5 eV too small. Those tests were all without HSE06."}, "notes": ["X lies along the layer's a, and Y along its b.", "The layer's values leave out spin–orbit coupling.", "The free layer keeps the order of spins that it has within the crystal, though the crystal as a whole is antiferromagnetic, and no other was tried.", "The shortest contact between the crystal's layers is F–F.", "The layer was relaxed with about 14 Å of vacuum between its images, keeping its symmetry, and wasn't tested for distortions or unstable vibrations. Its cell is converged to about 0.3% by its stress, with any steps made between relaxations in fixed cells.", "The space group and the ground state are the bulk crystal's, as are the sizes of the errors in the later notes, though their warnings about the method hold for the layer too.", "The remaining notes are on the crystal's structure and ground state.", "Without a U, the gap in r²SCAN+rVV10 of a compound with moments on an open d shell can be several times too narrow.", "r²SCAN+rVV10 can choose the wrong magnetic order, or give one to a crystal that really has none."], "caution": "Some of these results are doubtful; see the notes after them.", "values": {"exfoliation_energy_meV_per_Å2": 18.0, "exfoliation_energy_meV_per_atom": 45, "layer_band_gap_eV": 0.18, "layer_gap_is_direct": null, "layer_least_direct_gap_within_one_spin_eV": 0.22, "layer_least_direct_gap_at": "Γ", "layer_band_gap_hse06_eV": 1.76, "layer_ionisation_energy_eV": 8.78, "layer_electron_affinity_eV": 8.6, "layer_magnetic_order": "ferromagnetic", "layer_net_moment_μB_per_formula_unit": 1.0, "layer_thickness_between_outermost_nuclei_Å": 3.02, "layer_strain_when_freed_percent": {"least": -0.5, "greatest": 0.2}, "layer_spacing_in_the_crystal_Å": 4.78, "shortest_contact_between_layers_Å": 2.77}, "structure": {"free_layer": {"layer_group_in_its_standard_setting": "p2_1/b11", "cell": {"a": 4.633, "b": 5.408, "gamma": 90.0}, "columns": ["element", "x", "y", "height_Å", "moment_within_its_sphere_μB"], "atoms": [["Rh", 0.0, 0.0, 0.0, 0.47], ["Rh", 0.5, 0.5, 0.0, 0.47], ["F", 0.2316, 0.0059, -1.508, 0.17], ["F", 0.2684, 0.5059, -1.508, 0.17], ["F", 0.7413, 0.2409, -0.836, 0.0], ["F", 0.7587, 0.7409, -0.836, 0.0], ["F", 0.2413, 0.2591, 0.836, 0.0], ["F", 0.2587, 0.7591, 0.836, 0.0], ["F", 0.7316, 0.4941, 1.508, 0.17], ["F", 0.7684, 0.9941, 1.508, 0.17]], "relaxed_in": "r²SCAN+rVV10"}, "bulk_crystal": {"cell": {"a": 5.455, "b": 4.623, "c": 5.436, "beta": 118.87}, "sites": [["Rh", "2a", 0, 0, 0], ["F", "4e", 0.1716, 0.238, 0.3449], ["F", "4e", 0.3153, 0.7332, 0.6435]], "relaxed_in": "r²SCAN+rVV10", "starting_structure": "a calculated one from the Alexandria database"}}, "ground_state": {"method": "r²SCAN+rVV10", "program": "dft", "energy_above_hull_meV_per_atom": 40, "magnetic_order": "antiferromagnetic"}, "notes_on_the_results": {"notes": ["The layer's gap comes out indirect, with its valence top at a point 0.6 of the way from Γ to X and its conduction bottom at Γ, but by under 0.1 eV, too little for the method to settle.", "In HSE06, by the DFT code, at the same positions and without spin–orbit coupling, the layer's gap is 1.76 eV. The crystal's gap in HSE06 is 1.80 eV.", "The remaining notes are on the crystal's structure and ground state.", "The crystal lies 40 meV per atom above another structure of this formula, one built by analogy with a form of IrF₄, in space group Fdd2.", "The ground state leaves out spin–orbit coupling, which is strong on Rh, and can change or remove the moments, and with them the order and any gap."]}, "run_times": {"this_property": ["r²SCAN+rVV10 single point, 11 runs (spin-polarised): from 10 s (10 atoms, 42 k-points, cell with vacuum) to 49 s (20 atoms, 168 k-points) on 16 vCPUs (AMD EPYC), summing to 5.1 min.", "r²SCAN+rVV10 relaxation in a fixed cell, 4 runs (10 atoms, 42 k-points, spin-polarised, cell with vacuum): from 13 s to 15 s (both of those: 5 steps) on 16 vCPUs (AMD EPYC), summing to 56 s.", "r²SCAN+rVV10 single point with band energies, 2 runs (10 atoms, 42 k-points, spin-polarised, cell with vacuum): 12 s (bands at 21 k-points) and 21 s (bands at 103 k-points) on 16 vCPUs (AMD EPYC).", "HSE06 single point with band energies, 2 runs (bands at 2 k-points, spin-polarised): 44 s (10 atoms, 18 k-points, cell with vacuum) and 61 s (20 atoms, 32 k-points) on 16 vCPUs (AMD EPYC).", "Together these used 2.2 vCPU-hours."]}}